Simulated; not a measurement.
{"formula": "NaLiGe4O9", "space_group": "Pca2_1", "property": "spin–orbit splittings at the band edges", "method": {"name": "r²SCAN with spin–orbit coupling", "program": "dft", "known_error": "In our tests on 11 semiconductors with no atom heavier than tellurium, r²SCAN's split-off energies were typically 5% under the measured ones (in Carrier and Wei, arXiv:cond-mat/0403409), while its gaps are usually too narrow, and its spin splittings have had only one test against measurement (Sakano et al., arXiv:1205.3005)."}, "notes": ["The bands, and so the gap, were made self-consistent with spin–orbit coupling, with no atom moved.", "The remaining notes are on the crystal's structure and ground state.", "The gap in r²SCAN is typically 20 to 30% too narrow, by our tests."], "values": {"r²SCAN_gap_without_the_coupling_eV": 3.62, "r²SCAN_gap_with_the_coupling_eV": 3.62, "valence_top_at": "Γ", "conduction_bottom_at": "Γ", "valence_spin_splitting_meV": 0, "valence_spin_splitting_coefficient_α_eV_Å": "under 0.05", "conduction_spin_splitting_meV": 0, "conduction_spin_splitting_coefficient_α_eV_Å": "under 0.05"}, "structure": {"cell": {"a": 15.944, "b": 4.678, "c": 9.342}, "sites": [["Na", "4a", 0.0457, 0.0258, 0], ["Li", "4a", 0.2368, 0.9628, 0.2145], ["Ge", "4a", 0.098, 0.5094, 0.2717], ["Ge", "4a", 0.0953, 0.4928, 0.6891], ["Ge", "4a", 0.155, 0.9986, 0.48], ["Ge", "4a", 0.2063, 0.5004, 0.9787], ["O", "4a", -0.0035, 0.6583, 0.7175], ["O", "4a", 0.0712, 0.772, 0.395], ["O", "4a", 0.0729, 0.2234, 0.5662], ["O", "4a", 0.1309, 0.3551, 0.8572], ["O", "4a", 0.1429, 0.6718, 0.1141], ["O", "4a", 0.163, 0.2254, 0.3159], ["O", "4a", 0.1638, 0.7654, 0.642], ["O", "4a", 0.2377, 0.7652, 0.3915], ["O", "4a", 0.2416, 0.222, 0.5632]], "relaxed_in": "r²SCAN", "starting_structure": "a measured one from the Crystallography Open Database"}, "ground_state": {"method": "r²SCAN", "program": "dft", "energy_above_hull_meV_per_atom": 0, "magnetic_order": "none"}, "notes_on_the_results": {"notes": ["Without the coupling, neither edge is a threefold level that lies clear of the other bands, so no split-off energy is given.", "Spins at the valence edge: the band's two branches lie within 1 meV of each other. Near Γ they have no splitting that is linear in k, or one with a coefficient under 0.05 eV Å.", "Spins at the conduction edge: the band's two branches lie within 1 meV of each other. Near Γ they have no splitting that is linear in k, or one with a coefficient under 0.05 eV Å."]}, "run_times": {"this_property": ["r²SCAN+SOC single point with band energies (60 atoms, 16 k-points, with a search for the band edges over many further k-points): 22 min on 16 vCPUs (Intel Xeon)."]}}